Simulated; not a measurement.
{"formula": "YPd4Au5", "space_group": "C2/m", "property": "optical response and colour of a metal", "method": {"name": "r²SCAN", "program": "dft", "known_error": "In our tests on 21 metals, its reflectance near 633 nm missed the measured one by 4 percentage points in the median, but by 19 to 28 in copper, TiN and AuAl₂, and in an earlier test by 38 in VN."}, "notes": ["The spectrum is that of independent particles, without local fields or spin–orbit coupling. The free electrons' damping isn't calculated, but taken as 0.1 eV. The transitions between bands are smeared by 0.1 eV, and their lifetimes, which would smooth peaks and dips, are left out.", "A reflectance is a flat surface's at normal incidence, and the colour is that of its mirror reflection in daylight. They and ε are means over polarisations. The film is free-standing and has that mean ε, and the sunlight is AM1.5G. The sphere is far smaller than the wavelength, and a value for a range is a mean over photon energy.", "r²SCAN puts the filled d bands of Au too high, so any transitions from them begin too low, in a true metal by some tenths of an eV.", "The lowest plasmon is taken as the first energy at which ε₁ rises through zero with an ε₂ under 2, or under 5 if that zero is sharp."], "structure": {"cell": {"a": 13.392, "b": 4.655, "c": 5.704, "beta": 102.78}, "sites": [["Y", "2a", 0, 0, 0], ["Pd", "4i", 0.2074, 0, 0.3307], ["Pd", "4i", 0.3961, 0, 0.1642], ["Au", "2c", 0, 0, 0.5], ["Au", "4i", 0.2101, 0, 0.83], ["Au", "4i", 0.4008, 0, 0.656]], "relaxed_in": "r²SCAN", "starting_structure": "a calculated one from the Alexandria database"}, "values": {"unscreened_plasma_energy_of_free_electrons_eV": 4.4, "least_unscreened_plasma_energy_over_polarisations_eV": 3.75, "polarisation_of_plasmon_and_onset": "in the direction in which the crystal conducts best", "lowest_plasmon_eV": null, "interband_onset_eV": null, "reflectance_percent": {"450 nm": 50, "550 nm": 56, "633 nm": 58, "650 nm": 58}, "permittivity_at_633_nm": {"ε1": -4.1, "ε2": 19}, "interband_ε2": {"0.5 eV": 75, "0.75 eV": 46, "1 eV": 34, "1.25 eV": 27, "1.5 eV": 23, "2 eV": 18, "3 eV": 12, "5 eV": 6.3}, "plasmonic_quality_−ε1/ε2_at_633_nm": 0.22, "colour_CIELAB": {"L*": 80, "a*": -1, "b*": 5, "C*": 5}, "sunlight_absorbed_by_an_opaque_piece_percent": 39, "daylight_through_a_10_nm_film_percent": 26, "width_of_hyperbolic_range_eV": 0.0, "absorption_of_a_small_sphere_in_water_um2_per_um3": {"400 to 700 nm": 18, "700 to 1350 nm": 5.4}, "mean_interband_ε2_from_800_to_2500_nm": 38}, "ground_state": {"method": "r²SCAN", "program": "dft", "energy_above_hull_meV_per_atom": 44, "magnetic_order": "none"}, "notes_on_the_results": {"notes": ["The free electrons' plasma energy is 4.40 eV (4.9 along b, 4.5 at 40° from c and 3.8 at 27° from a). The plasmon is given for light polarised in the direction in which the crystal conducts best. That polarisation's ε₁ first rises through zero at 9.08 eV, but with an ε₂ of 2.5 that is too damped to count as a plasmon. With such a loss a zero counts only if its width is under a fifth of its energy, and this one's width is 3.15 eV. That polarisation has no plasmon up to 24 eV.", "For light polarised in the direction in which the crystal conducts best, the ε₂ of the transitions between bands is already over 1 at 0.3 eV, the lowest energy that is looked at, so no onset is given.", "At 633 nm, depending on the polarisation, the reflectance runs from 53 to 60%, a contrast of 7 points.", "The absorption of a small sphere of it in water has no strong, clear peak between 0.5 and 5 eV, but rises to 74 μm² per μm³ by 5 eV. The sphere's plasmon needs ε₁ near −3.5 and a small ε₂.", "From 5.89 eV to 6.79 eV, ε₁ is negative for one polarisation and positive for another, and that is the widest of several such stretches. But to count as hyperbolic it has to be larger in size than ε₂ in both, and no such range is 0.05 eV wide. Within that stretch it comes nearest at 6.24 eV, where ε is −0.45 + 4.9i at 24° from a and 0.32 + 5.1i at 11° from c."]}, "run_times": {"this_property": ["r²SCAN single point with independent-particle optics (10 atoms, 392 k-points, 196-point k-mesh for the optics, 168 bands, k·p interpolation between the k-points): 81 s on 16 vCPUs (Intel Xeon)."]}}